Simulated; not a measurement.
{"formula": "MgB7", "space_group": "Imma", "property": "core-level binding energy in X-ray photoemission", "of": {"line": "Mg 2p3/2"}, "method": {"name": "HSE06 without the valence electrons' spin–orbit coupling, with a core electron taken out of one atom in a supercell of 128 atoms, and the valence electrons relaxed (ΔSCF)", "program": "dft", "known_error": "In our tests without moments, this calculation in HSE06 missed 25 measured lines of B to Ti by 0.45 eV on average, mostly on the low side."}, "notes": ["The hole leaves the supercell charged. The DFT code adds 0.24 eV for its periodic images, with the electrons' permittivity of 8.5 to 8.8 that it gives in r²SCAN.", "Counted from the valence band's top, an energy tells as much of that top as of the atom's charge, and a spectrum that is counted from the Fermi level would lie higher.", "The sites of Mg are numbered as the structure lists them, and a value without a site is the mean over its atoms.", "The energies are the calculation's own, with no measured line to set their scale. In the supercell, the DFT code's search for a lower state of the electrons was off. Satellites, vibrations and surfaces are left out.", "The remaining notes are on the crystal's structure and ground state.", "The gap in r²SCAN is typically 20 to 30% too narrow, by our tests."], "values": {"binding_energy_from_the_valence_band_top_eV": 49.43, "binding_energy_from_the_valence_band_top_by_site_eV": {"Mg1": 48.36, "Mg2": 50.49}, "counted_from": "the valence band's top"}, "structure": {"cell": {"a": 5.957, "b": 10.437, "c": 8.1}, "sites": [["Mg", "4c", 0.25, 0.25, 0.25], ["Mg", "4e", 0, 0.25, 0.6347], ["B", "8h", 0, 0.0825, 0.1761], ["B", "8h", 0, 0.1411, 0.3843], ["B", "8h", 0, 0.1662, 0.9755], ["B", "16j", 0.1557, 0.0637, 0.8368], ["B", "16j", 0.2468, 0.078, 0.0447]], "relaxed_in": "r²SCAN", "starting_structure": "a measured one from the Crystallography Open Database"}, "ground_state": {"method": "r²SCAN", "program": "dft", "energy_above_hull_meV_per_atom": 0, "magnetic_order": "none"}, "notes_on_the_results": {"notes": ["The same calculation in plain r²SCAN gives a mean of 51.20 eV. Part of that difference is the core's own, and alike in all of the element's crystals."]}, "run_times": {"this_property": ["HSE06 single point (32 atoms, 32 k-points): 22 s on 16 vCPUs (AMD EPYC).", "r²SCAN DFPT permittivity and Born charges with their ground state (32 atoms, 75 k-points, 75-point k-mesh for the density and further k-points of its own for the field's response): 29 s on 16 vCPUs (AMD EPYC).", "pydefect, image-charge correction: 1 s on 4 vCPUs (Intel Xeon).", "HSE06 ΔSCF core-level binding energy from a ground state and a spin-polarised core-hole run, 2 runs (128 atoms, 8 k-points): 24 min each on 32 vCPUs (AMD EPYC).", "r²SCAN single point (32 atoms, 32 k-points): 8 s on 4 vCPUs (AMD EPYC).", "r²SCAN ΔSCF core-level binding energy from a ground state and a spin-polarised core-hole run, 2 runs (128 atoms, 8 k-points): 72 to 82 s each on 16 vCPUs (AMD EPYC).", "Together these used 27 vCPU-hours."]}}